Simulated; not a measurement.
{"material": "amorphous Al₀.₇Si₀.₃O₁.₂N₀.₃ on monolayer WSe₂", "family": "amorphous insulators on monolayer channels", "design": {"channel": "WSe2", "host": "Al", "guest": "Si", "share": 0.3, "nitrogen": 0.2}, "what": "one periodic stack of amorphous Al₀.₇Si₀.₃O₁.₂N₀.₃ and monolayer WSe₂, with two interfaces", "formula": "Al42W12H8N18O76Se24Si18", "method": "A stack is periodic, with one perfect trigonal prismatic sheet of 12 formula units between the two faces of a film of the insulator. The film was melted and quenched alone by the learned potential PET-MAD, with every mass set to 25 u, and four hydrogens on each face, which extra anions balance (two H₂O in an oxide). Restraints kept it within 21 Å, the anions apart, and each hydrogen on an anion near its face. That potential, with D3's dispersion, laid the sheet on the film and set the stack's height. Then r²SCAN+rVV10 relaxed its atoms for up to about eight steps at Γ, and r²SCAN at one other k-point lined up the sheet and the film's middle by the potentials at their atoms. The insulator's edges are medians over 6 cells of the glass alone, which PET-MAD quenched and r²SCAN relaxed. They are from PBE0 with 1/ε∞ of exact exchange, in one snapshot of PET-MAD's zero-point and 300 K vibrations. The sheet is cut from the 2H crystal, as r²SCAN+rVV10 relaxes that. Its edges are the free sheet's in HSE06, each moved as spin–orbit coupling moves r²SCAN's. The code is our DFT code, but for the crystal, the spin–orbit shifts and the glass's ε∞, which are VASP's. VASP is version 6.6.1, in our patched build r9 for the channel, and our patched build r10 for the permittivity. Stacks and cells of the glass are tested by their structures, with limits of our own, and those that fail are left out of the means. A stack fails if its film flew apart in the melt, if its film is polarised, if it holds a molecule of N₂, or if it partly crystallised. A cell of the glass fails for either of the last two reasons, and also counts as partly crystallised if neighbouring cations' bond-order vectors q₆ overlap by over 0.5 on average. One with a bond between two anions is also run in r²SCAN on 2×2×2 k-points, and fails unless it has a gap of at least 0.5 eV there. Any that fail several tests are counted under only one. The method's own check against measurements was made without these tests. A film counts as polarised if its ions' formal charges, such as −2 for O, add up to a dipole of over 15 e Å, or if its potential varies by over 1 eV with depth. That potential is r²SCAN's at the atoms, less the bulk glass's, averaged over each of six layers 3 Å deep, and without the part that the two surfaces share in the median of this design's films. PET-MAD gives forces in two ways, as the gradient of its energy and by a quicker direct prediction, which needn't agree with it. The glass alone was quenched with the gradient. The stacks, and the glasses in the method's own check against measurements, were quenched with the direct forces.", "check_against_measurements": {"summary": "This method failed its check, against 20 barriers for holes by photoemission on MoS₂ and WS₂ of one or more layers. A change of insulator was 1.31 eV off (root mean square), where 0.5 was allowed and predicting no change gives 1.28. The values were 1.0 eV off, and the worst, one each of TiO₂ and ZnO, 2.5 eV. Three changes of channel on silica were 0.95 eV off, against 0.57. Six conduction edges by internal photoemission were from 0.4 eV too low to 1.4 eV too high. These figures are from before hydrogen was tethered to the anions in the melt. The channel's gap, which the barrier for electrons subtracts, is unchecked, as are the density, the permittivity and the bonds.", "properties": {}}, "caveats": ["A stack has a gap if r²SCAN gives it over 0.3 eV at its one k-point. The others are averaged in, and the mean is unsound if they are the majority.", "By our own rule, a cell is partly crystallised if its cations' strongest Bragg peak is over half a perfect crystal's. Glassy ones have 0.15 to 0.4 of it, and some lie between.", "The hybrid's gaps of these glasses can miss those of real films by about 2 eV either way. Silica's is 9.9 eV against a measured 8.9 (Afanas'ev and Stesmans, 2000).", "The quick quench leaves defects in some films, such as molecules of water, or silicon with under four anions."], "caution": "Some of these results are doubtful; see the notes after them.", "this_stack": {"electron_barrier_ev": 1.318, "hole_barrier_ev": 3.496, "r2scan_gap_at_one_k_point_ev": 2.263}, "mean_of_all_stacks": {"electron_barrier_ev": 1.739, "hole_barrier_ev": 3.08, "percent_with_a_gap": 100.0}, "stacks_in_the_mean": "7 of 16", "partly_crystallised": false, "strongest_bragg_peak_of_the_cations": 0.181, "closest_pair_across_without_hydrogen": {"atoms": "Se–O", "angstrom": 2.83}, "hydrogens_on_no_anion": 0, "oxygens_with_two_or_more_hydrogens": 0, "silicons_with_under_four_anions": 0, "quench_ps": 14.4, "structure_from_learned_potential": {"lattice_angstrom": [[11.424, 0.0, 0.0], [-5.712, 9.894, 0.0], [0.0, 0.0, 25.932]], "sites_fractional": [["W", 0.1839, 0.6706, 0.0593], ["Se", 0.8506, 0.3384, 0.9949], ["Se", 0.8525, 0.3377, 0.1229], ["W", 0.3508, 0.0062, 0.0584], ["Se", 0.0178, 0.6707, 0.9962], ["Se", 0.0177, 0.6718, 0.1238], ["W", 0.1844, 0.1721, 0.0583], ["Se", 0.8505, 0.8389, 0.9959], ["Se", 0.851, 0.8385, 0.1237], ["W", 0.3508, 0.506, 0.0589], ["Se", 0.016, 0.1704, 0.9947], ["Se", 0.0193, 0.1727, 0.1225], ["W", 0.518, 0.8386, 0.0589], ["Se", 0.1848, 0.5059, 0.9943], ["Se", 0.1842, 0.5044, 0.1234], ["W", 0.5174, 0.3383, 0.0588], ["Se", 0.1828, 0.0039, 0.9944], ["Se", 0.1847, 0.0066, 0.1226], ["W", 0.6846, 0.6722, 0.0594], ["Se", 0.3514, 0.3399, 0.9948], ["Se", 0.3502, 0.3388, 0.1226], ["W", 0.8504, 0.005, 0.0596], ["Se", 0.5187, 0.6722, 0.9949], ["Se", 0.5178, 0.6721, 0.123], ["W", 0.6842, 0.1718, 0.0591], ["Se", 0.3506, 0.8382, 0.9948], ["Se", 0.3502, 0.8391, 0.1219], ["W", 0.8514, 0.5044, 0.0597], ["Se", 0.5184, 0.1723, 0.9946], ["Se", 0.517, 0.172, 0.1228], ["W", 0.0172, 0.8383, 0.0594], ["Se", 0.6857, 0.5058, 0.9953], ["Se", 0.6834, 0.504, 0.1233], ["W", 0.0185, 0.3389, 0.0585], ["Se", 0.6845, 0.0053, 0.995], ["Se", 0.6837, 0.0053, 0.1235], ["O", 0.9562, 0.7714, 0.9031], ["Al", 0.8302, 0.3585, 0.7069], ["Al", 0.1763, 0.3339, 0.4483], ["Al", 0.2422, 0.3659, 0.8114], ["Al", 0.4909, 0.508, 0.257], ["Al", 0.7833, 0.173, 0.7976], ["O", 0.3888, 0.1136, 0.7997], ["Al", 0.0018, 0.5679, 0.3128], ["O", 0.3944, 0.8283, 0.6363], ["O", 0.3393, 0.7228, 0.4222], ["Al", 0.842, 0.7512, 0.2896], ["Al", 0.0551, 0.7403, 0.4276], ["O", 0.6764, 0.5244, 0.6001], ["Si", 0.2958, 0.8727, 0.6629], ["O", 0.3269, 0.1249, 0.5275], ["Si", 0.7522, 0.1838, 0.6176], ["Si", 0.4398, 0.2581, 0.8315], ["O", 0.8924, 0.9194, 0.268], ["O", 0.1037, 0.2198, 0.784], ["O", 0.9049, 0.2784, 0.7437], ["O", 0.5759, 0.6761, 0.4266], ["N", 0.2024, 0.4786, 0.4863], ["N", 0.8697, 0.9736, 0.4314], ["Si", 0.016, 0.6626, 0.7936], ["Al", 0.2368, 0.962, 0.77], ["Al", 0.2647, 0.7381, 0.3594], ["Al", 0.1698, 0.0316, 0.6615], ["N", 0.6824, 0.5921, 0.265], ["O", 0.9053, 0.7248, 0.4534], ["O", 0.5869, 0.4563, 0.4054], ["O", 0.8768, 0.427, 0.4915], ["Al", 0.739, 0.0391, 0.3457], ["N", 0.1111, 0.826, 0.8152], ["O", 0.6441, 0.8742, 0.3689], ["O", 0.0519, 0.9418, 0.513], ["O", 0.8223, 0.7886, 0.5614], ["O", 0.5592, 0.7377, 0.594], ["N", 0.0514, 0.0296, 0.6121], ["O", 0.1289, 0.2591, 0.6787], ["O", 0.9198, 0.1189, 0.3265], ["O", 0.8095, 0.1729, 0.4987], ["Al", 0.5727, 0.2899, 0.2611], ["Al", 0.1559, 0.825, 0.2885], ["Al", 0.5016, 0.5006, 0.4533], ["O", 0.2755, 0.9858, 0.6331], ["N", 0.1222, 0.6763, 0.4813], ["N", 0.1378, 0.7234, 0.663], ["Al", 0.0118, 0.1282, 0.8399], ["Si", 0.7616, 0.9055, 0.7004], ["Si", 0.9759, 0.6792, 0.68], ["Si", 0.9924, 0.8505, 0.8478], ["O", 0.9205, 0.6198, 0.5519], ["O", 0.7077, 0.2263, 0.6698], ["O", 0.6106, 0.0716, 0.769], ["Al", 0.4931, 0.2895, 0.3787], ["Si", 0.9051, 0.8779, 0.6141], ["O", 0.9294, 0.7707, 0.6467], ["O", 0.6015, 0.3508, 0.84], ["O", 0.2747, 0.5389, 0.8419], ["O", 0.8897, 0.5514, 0.8317], ["Al", 0.4958, 0.9008, 0.745], ["Al", 0.284, 0.0407, 0.3801], ["O", 0.7618, 0.1624, 0.3942], ["O", 0.0511, 0.0078, 0.8595], ["O", 0.184, 0.9696, 0.2521], ["O", 0.1378, 0.2592, 0.5634], ["O", 0.1858, 0.6702, 0.2854], ["Al", 0.8652, 0.135, 0.4412], ["N", 0.9121, 0.3732, 0.3156], ["Si", 0.9646, 0.0852, 0.2676], ["O", 0.0872, 0.6544, 0.3758], ["O", 0.3252, 0.5193, 0.5872], ["O", 0.1427, 0.1683, 0.4699], ["Al", 0.2622, 0.4375, 0.6872], ["O", 0.6091, 0.8907, 0.6972], ["N", 0.9753, 0.7069, 0.2906], ["O", 0.7511, 0.7751, 0.7251], ["N", 0.9113, 0.5093, 0.6569], ["O", 0.2494, 0.4744, 0.7565], ["Si", 0.7585, 0.2771, 0.5108], ["O", 0.7655, 0.7122, 0.3542], ["O", 0.0203, 0.2736, 0.4146], ["O", 0.7843, 0.8959, 0.6385], ["O", 0.1588, 0.4988, 0.6671], ["Si", 0.7568, 0.3969, 0.8194], ["O", 0.472, 0.3632, 0.4923], ["O", 0.7123, 0.305, 0.2272], ["O", 0.4336, 0.1214, 0.2622], ["N", 0.6315, 0.3447, 0.3309], ["O", 0.152, 0.0077, 0.7259], ["Al", 0.0063, 0.2052, 0.7302], ["Al", 0.3448, 0.6741, 0.2682], ["O", 0.7471, 0.3781, 0.758], ["Si", 0.4526, 0.2161, 0.4901], ["N", 0.9257, 0.6707, 0.7412], ["O", 0.9029, 0.2076, 0.6217], ["Al", 0.3137, 0.368, 0.3504], ["Si", 0.0066, 0.5549, 0.5215], ["O", 0.3629, 0.2155, 0.8869], ["Al", 0.7997, 0.2315, 0.2551], ["N", 0.0715, 0.5115, 0.573], ["Al", 0.5047, 0.4198, 0.7346], ["Al", 0.172, 0.4299, 0.5537], ["O", 0.4728, 0.4959, 0.3258], ["N", 0.6585, 0.1045, 0.3022], ["O", 0.4986, 0.2709, 0.7176], ["Al", 0.6456, 0.5299, 0.341], ["O", 0.4214, 0.4645, 0.6908], ["N", 0.3191, 0.2017, 0.3443], ["Al", 0.4876, 0.7325, 0.3889], ["N", 0.3657, 0.9454, 0.7243], ["Al", 0.7458, 0.81, 0.4038], ["O", 0.1809, 0.3845, 0.3292], ["O", 0.1297, 0.9273, 0.4125], ["Al", 0.6513, 0.6462, 0.5738], ["O", 0.8485, 0.7774, 0.8156], ["O", 0.3911, 0.3536, 0.7998], ["Al", 0.7377, 0.2689, 0.3456], ["Si", 0.7881, 0.687, 0.7633], ["N", 0.4416, 0.8594, 0.2449], ["O", 0.8499, 0.0864, 0.8282], ["O", 0.6466, 0.0357, 0.5987], ["O", 0.1211, 0.6071, 0.7815], ["O", 0.1475, 0.2825, 0.8719], ["Si", 0.0852, 0.5627, 0.6359], ["Si", 0.2559, 0.6455, 0.4769], ["N", 0.3103, 0.9155, 0.3378], ["Al", 0.1679, 0.1162, 0.535], ["O", 0.5338, 0.5994, 0.5207], ["Al", 0.5619, 0.8786, 0.627], ["Al", 0.041, 0.1861, 0.6193], ["Si", 0.2628, 0.6083, 0.7852], ["Si", 0.4343, 0.6414, 0.5532], ["O", 0.421, 0.1546, 0.4274], ["Al", 0.0336, 0.9932, 0.4483], ["O", 0.3975, 0.5795, 0.2357], ["Al", 0.8002, 0.4832, 0.5984], ["O", 0.3808, 0.7245, 0.5198], ["O", 0.3364, 0.4132, 0.4171], ["O", 0.7614, 0.3079, 0.5758], ["O", 0.788, 0.2868, 0.8434], ["O", 0.1264, 0.1544, 0.2596], ["Al", 0.0143, 0.3009, 0.3463], ["Al", 0.5, 0.1334, 0.7413], ["Al", 0.9335, 0.7671, 0.518], ["O", 0.6022, 0.2269, 0.4974], ["O", 0.3994, 0.7453, 0.7755], ["O", 0.8922, 0.1538, 0.2331], ["O", 0.3882, 0.6984, 0.334], ["Al", 0.4695, 0.0049, 0.2914], ["O", 0.8825, 0.0416, 0.7199], ["O", 0.4401, 0.3336, 0.2444], ["O", 0.6495, 0.5474, 0.7659], ["Al", 0.2913, 0.1621, 0.2708], ["H", 0.4021, 0.8709, 0.211], ["H", 0.0967, 0.9561, 0.2415], ["H", 0.7233, 0.5524, 0.2403], ["H", 0.5357, 0.8796, 0.2337], ["H", 0.9099, 0.6748, 0.8983], ["H", 0.246, 0.5517, 0.8753], ["H", 0.1839, 0.2871, 0.9058], ["H", 0.2757, 0.1335, 0.8868]]}, "structure_after_r2scan": {"lattice_angstrom": [[11.424, 0.0, 0.0], [-5.712, 9.894, 0.0], [0.0, 0.0, 25.932]], "sites_fractional": [["W", 0.204, 0.705, 0.0597], ["Se", 0.8708, 0.3733, 0.995], ["Se", 0.8722, 0.3722, 0.1238], ["W", 0.3708, 0.0415, 0.0581], ["Se", 0.039, 0.7054, 0.9965], ["Se", 0.0382, 0.7063, 0.1246], ["W", 0.2046, 0.207, 0.0585], ["Se", 0.8709, 0.8747, 0.9959], ["Se", 0.8709, 0.8731, 0.1247], ["W", 0.3714, 0.5409, 0.0592], ["Se", 0.0355, 0.2051, 0.9953], ["Se", 0.0397, 0.2075, 0.1235], ["W", 0.5386, 0.8737, 0.059], ["Se", 0.2047, 0.54, 0.9945], ["Se", 0.2047, 0.5391, 0.1241], ["W", 0.5374, 0.3729, 0.0587], ["Se", 0.2018, 0.038, 0.9944], ["Se", 0.2054, 0.0418, 0.1231], ["W", 0.7047, 0.707, 0.0596], ["Se", 0.3714, 0.375, 0.9944], ["Se", 0.3707, 0.3736, 0.123], ["W", 0.8701, 0.0398, 0.0603], ["Se", 0.539, 0.7072, 0.9947], ["Se", 0.538, 0.7072, 0.1237], ["W", 0.704, 0.2065, 0.0594], ["Se", 0.3706, 0.8724, 0.9947], ["Se", 0.3705, 0.8751, 0.1219], ["W", 0.8714, 0.5391, 0.0601], ["Se", 0.539, 0.2073, 0.9941], ["Se", 0.5361, 0.2063, 0.1231], ["W", 0.0372, 0.8727, 0.0598], ["Se", 0.706, 0.5407, 0.9951], ["Se", 0.7032, 0.5385, 0.1238], ["W", 0.0382, 0.3735, 0.0591], ["Se", 0.7051, 0.0404, 0.9949], ["Se", 0.7029, 0.0398, 0.1243], ["O", 0.9395, 0.7609, 0.9055], ["Al", 0.8243, 0.3485, 0.7069], ["Al", 0.174, 0.3294, 0.4457], ["Al", 0.2339, 0.3559, 0.8125], ["Al", 0.4897, 0.5009, 0.2556], ["Al", 0.7754, 0.1632, 0.7971], ["O", 0.3779, 0.1034, 0.8029], ["Al", 0.9988, 0.5609, 0.312], ["O", 0.39, 0.8248, 0.638], ["O", 0.3359, 0.7139, 0.4214], ["Al", 0.8403, 0.7448, 0.2888], ["Al", 0.0542, 0.735, 0.4274], ["O", 0.672, 0.5158, 0.5987], ["Si", 0.2889, 0.8659, 0.6648], ["O", 0.3271, 0.1176, 0.5255], ["Si", 0.7487, 0.1754, 0.6164], ["Si", 0.4329, 0.2505, 0.8336], ["O", 0.8878, 0.9126, 0.2682], ["O", 0.0986, 0.2087, 0.7837], ["O", 0.8995, 0.2691, 0.7436], ["O", 0.5731, 0.6696, 0.4259], ["N", 0.1998, 0.4712, 0.4858], ["N", 0.8661, 0.9673, 0.4304], ["Si", 0.0079, 0.6521, 0.7953], ["Al", 0.2259, 0.9504, 0.7736], ["Al", 0.2614, 0.7302, 0.3583], ["Al", 0.1575, 0.0192, 0.6652], ["N", 0.681, 0.5858, 0.2643], ["O", 0.9075, 0.7234, 0.4548], ["O", 0.5856, 0.4496, 0.4041], ["O", 0.8747, 0.4244, 0.4918], ["Al", 0.7375, 0.0316, 0.3442], ["N", 0.1012, 0.8137, 0.8183], ["O", 0.6403, 0.8663, 0.3672], ["O", 0.05, 0.9418, 0.5137], ["O", 0.8174, 0.7815, 0.5619], ["O", 0.5508, 0.7271, 0.5938], ["N", 0.0368, 0.0148, 0.6178], ["O", 0.1228, 0.2526, 0.6785], ["O", 0.919, 0.1135, 0.3258], ["O", 0.8099, 0.1698, 0.4978], ["Al", 0.5718, 0.2828, 0.2591], ["Al", 0.1533, 0.8177, 0.2872], ["Al", 0.4992, 0.494, 0.4513], ["O", 0.268, 0.9804, 0.6364], ["N", 0.1211, 0.6708, 0.4814], ["N", 0.1308, 0.7163, 0.6633], ["Al", 0.0034, 0.1166, 0.8392], ["Si", 0.7524, 0.8962, 0.7013], ["Si", 0.9683, 0.6682, 0.6811], ["Si", 0.9824, 0.8395, 0.8502], ["O", 0.9216, 0.6175, 0.5528], ["O", 0.7053, 0.2178, 0.6687], ["O", 0.6014, 0.0627, 0.7699], ["Al", 0.4919, 0.2833, 0.3768], ["Si", 0.8938, 0.8649, 0.6166], ["O", 0.9136, 0.7535, 0.6483], ["O", 0.5953, 0.3406, 0.8401], ["O", 0.2663, 0.5288, 0.8429], ["O", 0.882, 0.541, 0.8329], ["Al", 0.4871, 0.8909, 0.7461], ["Al", 0.2817, 0.0341, 0.3788], ["O", 0.7583, 0.1543, 0.393], ["O", 0.0418, 0.9974, 0.8605], ["O", 0.1849, 0.9616, 0.25], ["O", 0.1338, 0.2455, 0.5627], ["O", 0.1834, 0.6635, 0.2849], ["Al", 0.8622, 0.1287, 0.4399], ["N", 0.9099, 0.3668, 0.3146], ["Si", 0.9636, 0.0783, 0.2669], ["O", 0.0846, 0.6472, 0.3757], ["O", 0.3199, 0.5073, 0.5857], ["O", 0.143, 0.1638, 0.4664], ["Al", 0.2564, 0.429, 0.6884], ["O", 0.6009, 0.8829, 0.6982], ["N", 0.9733, 0.7003, 0.2902], ["O", 0.7432, 0.7696, 0.7287], ["N", 0.9069, 0.4999, 0.6573], ["O", 0.2397, 0.4634, 0.7575], ["Si", 0.758, 0.2731, 0.5101], ["O", 0.7636, 0.7051, 0.3538], ["O", 0.0167, 0.2685, 0.4134], ["O", 0.7675, 0.8765, 0.6396], ["O", 0.1605, 0.4974, 0.6671], ["Si", 0.7508, 0.387, 0.8197], ["O", 0.4687, 0.3563, 0.4905], ["O", 0.7114, 0.2972, 0.2258], ["O", 0.4331, 0.1144, 0.2614], ["N", 0.6298, 0.3379, 0.3293], ["O", 0.1422, 0.9971, 0.7297], ["Al", 0.0006, 0.1958, 0.7304], ["Al", 0.3425, 0.6661, 0.2672], ["O", 0.7442, 0.3711, 0.7581], ["Si", 0.4525, 0.2103, 0.488], ["N", 0.9195, 0.6626, 0.7425], ["O", 0.9002, 0.201, 0.6188], ["Al", 0.312, 0.3613, 0.3484], ["Si", 0.0057, 0.5512, 0.5219], ["O", 0.3606, 0.2154, 0.8897], ["Al", 0.7984, 0.2241, 0.2535], ["N", 0.0686, 0.5043, 0.573], ["Al", 0.497, 0.4104, 0.7368], ["Al", 0.1664, 0.4188, 0.553], ["O", 0.4714, 0.488, 0.3245], ["N", 0.6581, 0.098, 0.3008], ["O", 0.4912, 0.2612, 0.7212], ["Al", 0.6448, 0.5232, 0.3394], ["O", 0.4158, 0.4567, 0.6927], ["N", 0.3173, 0.1948, 0.3431], ["Al", 0.4841, 0.7247, 0.3878], ["N", 0.3554, 0.9351, 0.7269], ["Al", 0.7421, 0.8036, 0.4025], ["O", 0.1786, 0.3776, 0.3283], ["O", 0.1284, 0.9218, 0.4124], ["Al", 0.6461, 0.6382, 0.5733], ["O", 0.8401, 0.7658, 0.8172], ["O", 0.3845, 0.3459, 0.8014], ["Al", 0.7352, 0.2615, 0.3442], ["Si", 0.7814, 0.6783, 0.7646], ["N", 0.4403, 0.852, 0.2445], ["O", 0.8423, 0.0741, 0.825], ["O", 0.6426, 0.0263, 0.5982], ["O", 0.1143, 0.5985, 0.782], ["O", 0.1355, 0.2716, 0.8712], ["Si", 0.0819, 0.5562, 0.6361], ["Si", 0.2531, 0.6383, 0.4763], ["N", 0.3082, 0.9088, 0.337], ["Al", 0.1727, 0.1173, 0.5303], ["O", 0.5302, 0.5916, 0.5198], ["Al", 0.5561, 0.8693, 0.6272], ["Al", 0.0353, 0.1745, 0.6193], ["Si", 0.2551, 0.5982, 0.7863], ["Si", 0.4285, 0.6308, 0.5522], ["O", 0.4205, 0.1482, 0.4257], ["Al", 0.0293, 0.9857, 0.4473], ["O", 0.3954, 0.5716, 0.2349], ["Al", 0.7978, 0.4772, 0.5981], ["O", 0.3762, 0.7166, 0.5197], ["O", 0.3345, 0.4087, 0.4152], ["O", 0.7582, 0.3005, 0.5751], ["O", 0.782, 0.2764, 0.8432], ["O", 0.1253, 0.1457, 0.2588], ["Al", 0.0119, 0.2952, 0.3449], ["Al", 0.487, 0.1215, 0.7447], ["Al", 0.9338, 0.7659, 0.5193], ["O", 0.6028, 0.2235, 0.4954], ["O", 0.3926, 0.7346, 0.7763], ["O", 0.8926, 0.1479, 0.2324], ["O", 0.385, 0.6907, 0.3332], ["Al", 0.4687, 0.998, 0.2905], ["O", 0.8768, 0.0345, 0.7168], ["O", 0.4395, 0.3265, 0.243], ["O", 0.6432, 0.5383, 0.7667], ["Al", 0.2912, 0.1552, 0.2693], ["H", 0.4003, 0.865, 0.211], ["H", 0.1, 0.9485, 0.2366], ["H", 0.7229, 0.5489, 0.2388], ["H", 0.5338, 0.8713, 0.2329], ["H", 0.8923, 0.6641, 0.901], ["H", 0.2455, 0.5465, 0.8771], ["H", 0.1618, 0.2836, 0.9069], ["H", 0.2739, 0.1334, 0.8921]]}, "definitions": "The barrier for holes is the channel's valence edge less the insulator's, and that for electrons is the insulator's conduction edge less the channel's. By our own rule, the glass's valence edge passes over one filled level for every 20 anions, which in oxides usually puts it 0.2 to 0.7 eV under the highest, and with nitrogen can put it further. Its conduction edge passes over up to as many empty levels that are spread over fewer than ten atoms.", "notes_on_the_results": {"caveats": ["The barriers rest on the dipoles of the film's faces, which the potential and the assumed amount of hydrogen set, and the standard errors leave that out. The potential feels no long-range field, and nothing keeps a film unpolarised. So a stack's barriers are for the film's middle, between faces whose own can differ by up to 1 eV in the stacks that count. An insulator that is grown on a sheet may meet it quite differently, and its screening of the sheet's gap isn't included."]}, "run_times": ["r²SCAN and HSE06 on the channel in our DFT code, 2 runs (3 to 12 atoms): 24 to 45 s each on 16 vCPUs (AMD EPYC, Intel Xeon).", "melt and quench of the film with PET-MAD, 16 runs (162 atoms): 1,344 to 4,142 s each on 4 vCPUs (AMD EPYC, Intel Xeon).", "relaxation of the sheet on the film with PET-MAD and D3, 16 runs (198 atoms): 381 to 976 s each on 4 vCPUs (AMD EPYC).", "r²SCAN+rVV10 relaxation of the stack in our DFT code, 16 runs (198 atoms): 73 to 324 s each on 16 vCPUs (AMD EPYC, Intel Xeon).", "melt, quench and vibrations of the glass with PET-MAD, on its energy's gradient, 6 runs (125 atoms): 3,963 to 4,292 s each on 4 vCPUs (AMD EPYC).", "r²SCAN relaxation of the glass in our DFT code, 6 runs (125 atoms): 87 to 322 s each on 16 vCPUs (AMD EPYC).", "levels of the glass in our DFT code, once with HSE06 and twice with dielectric-dependent PBE0, 6 runs (125 atoms): 143 to 251 s each on 16 vCPUs (AMD EPYC, Intel Xeon)."]}